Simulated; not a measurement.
{"formula": "ZrAuAl", "space_group": "P6_3mc", "property": "Bader charges", "method": {"name": "r²SCAN, with Bader's analysis of the density", "program": "our DFT code", "known_error": "In our tests on over 100 crystals, our DFT code's and VASP's mean charges of an element differed by 0.01 e in the median, and by about 0.3 e at most, in perchlorates, where our DFT code's match a calculation with all the electrons."}, "notes": ["A Bader charge is not an oxidation state: in a salt it's usually smaller, and in an alloy it also counts how the atoms share the space.", "Our own script averages the atoms' charges, and gives any maximum of the density on a bond between two like atoms of a non-metal or metalloid to those atoms.", "Electrons between the atoms, as in an electride, count as an atom's unless the density has a maximum there.", "The values leave out spin–orbit coupling."], "values": {"mean_charges_e": {"Zr": 1.58, "Au": -2.87, "Al": 1.29}, "mean_basin_volumes_Å3": {"Zr": 14.9, "Au": 31.4, "Al": 9.9}}, "structure": {"cell": {"a": 4.405, "c": 6.7}, "sites": [["Zr", "2a", 0, 0, 0], ["Au", "2b", "1/3", "2/3", 0.1871], ["Al", "2b", "1/3", "2/3", 0.7705]], "relaxed_in": "r²SCAN", "starting_structure": "a calculated one, made by putting other elements into a structure from the Materials Project or the Crystallography Open Database and relaxing it with the learned potential PET-OMat"}, "ground_state": {"method": "r²SCAN", "program": "our DFT code", "energy_above_hull_meV_per_atom": 0, "magnetic_order": "none"}, "run_times": {"this_property": ["Our DFT code, r²SCAN single point with Bader charges (6 atoms, 968 k-points): 20 s on 4 vCPUs (AMD EPYC)."]}}